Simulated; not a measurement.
{"formula": "SnICl", "space_group": "Pnma", "property": "electronic permittivity and Born charges", "method": {"name": "HSE06 perturbation theory, with the ions held, on the structure from r²SCAN+rVV10", "program": "dft", "known_error": "In our tests of HSE06 on 19 crystals without moments, the electronic permittivity was typically 2% from the measured one, and at worst 35% too low."}, "notes": ["The indices and the reflectance, at normal incidence, hold well below the gap and above the vibrations, and the polarisability is by Clausius and Mossotti's relation. A single permittivity is a mean over directions, and the single index and the reflectance follow from the mean electronic permittivity. The principal indices are listed lowest first, and the birefringence is their spread.", "Tensors have x along a and y in the plane of a and b, and a Born tensor is that of the atom at its site's listed position, with a row for each direction of the field.", "The structure's stability wasn't tested in HSE06.", "The values leave out spin–orbit coupling.", "The remaining notes are on the crystal's structure and ground state.", "The gap of a halide in r²SCAN+rVV10 is typically 25 to 35% too narrow, by our tests.", "With spin–orbit coupling a gap in r²SCAN+rVV10 is usually too narrow, so it needn't be nearer the real one than the gap without."], "values": {"electronic_permittivity": 5.86, "refractive_index": 2.42, "principal_refractive_indices": [2.282, 2.331, 2.636], "birefringence": 0.354, "reflectance_below_the_gap": 0.173, "electronic_polarisability_Å3_per_formula_unit": 14.0, "electronic_permittivity_tensor": [[5.21, 0, 0], [0, 6.95, 0], [0, 0, 5.44]], "born_charges_e": [{"site": "Sn", "mean": 3.58, "tensor": [[2.89, 0, 0.06], [0, 4.57, 0], [0.76, 0, 3.28]]}, {"site": "I", "mean": -1.67, "tensor": [[-1.17, 0, -0.61], [0, -2.67, 0], [-0.61, 0, -1.16]]}, {"site": "Cl", "mean": -1.92, "tensor": [[-1.72, 0, 0.24], [0, -1.91, 0], [0.88, 0, -2.12]]}]}, "structure": {"cell": {"a": 8.525, "b": 4.384, "c": 10.139}, "sites": [["Sn", "4c", 0.1422, 0.25, 0.1489], ["I", "4c", 0.4901, 0.25, 0.83], ["Cl", "4c", 0.357, 0.25, 0.4466]], "relaxed_in": "r²SCAN+rVV10", "starting_structure": "a calculated one from the Materials Project"}, "ground_state": {"method": "r²SCAN+rVV10", "program": "dft", "energy_above_hull_meV_per_atom": 0, "magnetic_order": "none"}, "run_times": {"this_property": ["HSE06 single point (12 atoms, 12 k-points): 13 s on 16 vCPUs (AMD EPYC).", "HSE06 DFPT permittivity and Born charges with their ground state (12 atoms, 12 k-points, further k-points of its own for the field's response): 2.2 min on 16 vCPUs (AMD EPYC).", "Together these used 39 vCPU-minutes."]}}